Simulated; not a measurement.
{"formula": "Cu2CoCrO4", "space_group": "P-3m1", "property": "magnetic ground state among collinear orders", "method": {"name": "r²SCAN+U (U = 2.3 eV on Co and 1 eV on Cr)", "program": "dft", "known_error": "On oxides and halides with a U in our tests, it told rightly whether a magnet has a net moment or is an antiferromagnet in 158 of 184, missed measured ordered moments by 0.3 μB on average, and gave an order to 10 of 11 that really have none. Its competing phases and elements may have used one too. Put on one zero, their energies agreed within 0.13 meV per atom in nine of ten, but about one magnetic run in fifty ended in another state."}, "notes": ["The moments are spins alone, and a site's is that within a sphere whose radius is about 0.4 of its atom's shortest bond.", "r²SCAN binds monovalent Cu in oxides too weakly against divalent Cu and the metal, by about 0.1 eV for each Cu atom in our test against measurement. So it makes Cu₂O unstable against CuO and Cu, though the real one is stable.", "In our tests on oxides, the gap in r²SCAN with a U missed measured ones by 0.5 eV on average, and was about as often too wide as too narrow."], "caution": "Some of these results are doubtful; see the notes after them.", "values": {"magnetic_order": "antiferromagnetic", "kind_of_order_is_decided_in_this_method": true, "net_moment_μB_per_formula_unit": 0.0, "site_moments_μB": {"Cr": [2.4, -2.4]}, "list_of_orders": [{"order": "the ground state's order (spins opposed in 2/3 of the Cr–Cr pairs at 2.91 Å, 1/3 at 5.04 Å and none at 11.31 Å)", "energy_meV_per_magnetic_atom": -25}, {"order": "spins opposed in 2/3 of the Cr–Cr pairs at 2.91 Å, 1/3 at 5.04 Å and all at 11.31 Å", "energy_meV_per_magnetic_atom": -25}, {"order": "spins opposed in 2/3 of the Cr–Cr pairs at 2.91 Å, 1/3 at 5.04 Å and half at 11.31 Å", "energy_meV_per_magnetic_atom": -25}, {"order": "spins opposed in 2/3 of the Cr–Cr pairs at 2.91 Å, 2/3 at 5.04 Å and all at 11.31 Å", "energy_meV_per_magnetic_atom": -24}, {"order": "parallel spins", "energy_meV_per_magnetic_atom": 0}]}, "structure": {"cell": {"a": 2.898, "c": 11.349}, "sites": [["Cu", "2d", "1/3", "2/3", 0.2453], ["Co", "1a", 0, 0, 0], ["Cr", "1b", 0, 0, 0.5], ["O", "2d", "1/3", "2/3", 0.0841], ["O", "2d", "1/3", "2/3", 0.4078]], "relaxed_in": "r²SCAN+U (U = 2.3 eV on Co and 1 eV on Cr)", "starting_structure": "a calculated one from the Open Quantum Materials Database"}, "ground_state": {"method": "r²SCAN+U", "program": "dft", "energy_above_hull_meV_per_atom": 17}, "notes_on_the_results": {"notes": ["By their coarse meshes of k-points, the list's energies can be several meV off.", "Spins are opposed in 2/3 of the Cr–Cr pairs at 2.90 Å. The spins form (110) layers 1.4 Å apart, two up and two down.", "This is the lowest state found from 14 collinear starts. The list's distances and energies, per Cr, are from rougher runs with fewer k-points, on the structure relaxed from parallel spins. With the two compared states relaxed and with the full k-points, this state lies 33 meV per Cr below parallel spins. The list leaves out further states, from −24 up.", "By our own fit to the orders' energies, the Cr–Cr pairs at 2.91 Å favour opposed spins, yet this order has 1/3 of them parallel. So a non-collinear order, which this search leaves out, is likely to be lower on the undistorted crystal, although this order's distortion can make up for that.", "In its magnetic order, a distortion strains the crystal by up to 0.2% and shifts atoms by up to 0.02 Å, which is averaged out in the structure that is given.", "A run that starts from free atoms' orbitals, with high parallel spins, ends instead in a metal. That lies 69 meV per atom above the lowest state that a search of the orbitals finds, with both on a starting guess that a learned potential had relaxed and DFT hadn't."]}}